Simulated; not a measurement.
{"formula": "In5Sn6", "space_group": "C2/m", "property": "orbital make-up of the electronic states", "method": {"name": "r²SCAN, with Löwdin's projections of the states", "program": "our DFT code", "known_error": "In our tests on 61 crystals, our DFT code and VASP agreed within 0.05 eV on a centre and 1 point on a share nine times in ten, but another choice of orbitals often changes a share by 10 to 60% of itself, and typically moves a centre by 0.1 eV, or by 0.3 for an early metal's d and 0.7 for a metal's p."}, "notes": ["Our DFT code projects the states on free atoms' orbitals, made orthogonal by Löwdin's method, and our own script averages over energy, so counts and shares are approximate.", "A shell's centre is the mean energy of the middle 80% of its filled states, over all its element's atoms, and its marks are the means around their 10% and 90% points. Its count includes its share of the bonds, so a formally empty shell has one too.", "Energies are from the Fermi level, and states are counted down to −17 eV. A shell may have gaps between its marks, so its centre is a mean and needn't be a level. Weight in a distant band can pull a mark far out, and the centre too.", "Densities of states are of both spins, and are converged to about 5%, except beside narrow peaks and in dips. Those at the Fermi level are averaged over about 0.1 eV, so beside a steep edge they take in its tail.", "The rest of the states lies in shells that aren't named, such as most elements' outer s, or in no orbital, as between the atoms.", "These states are calculated without spin–orbit coupling, which would split In 5p and Sn 5p.", "The remaining notes are on the crystal's structure and ground state.", "r²SCAN puts grey tin, the reference for Sn, about 0.1 eV per atom too far below white tin, the metal (against the real difference in Mehl et al., arXiv:2010.07168). So a metal's formation energy can be about 0.1 eV too high for each Sn atom, as our fit to measured intermetallics also finds, with a wide scatter. That changes its energy above the hull only where elemental Sn is a competing phase."], "structure": {"cell": {"a": 6.512, "b": 11.473, "c": 8.499, "beta": 104.88}, "sites": [["In", "2a", 0, 0, 0], ["In", "4g", 0, 0.2834, 0], ["In", "4h", 0, 0.149, 0.5], ["Sn", "4i", 0.2963, 0, 0.7645], ["Sn", "8j", 0.1854, 0.3637, 0.7157]], "relaxed_in": "r²SCAN", "starting_structure": "a calculated one from the Alexandria database"}, "values": {"filled_shells": {"In 5s": {"electrons_per_atom": 1.3, "centre_eV": -4.96, "lower_mark_eV": -8.9, "upper_mark_eV": -1.2}, "In 5p": {"electrons_per_atom": 1.8, "centre_eV": -3.82, "lower_mark_eV": -8.8, "upper_mark_eV": -0.7}, "Sn 5s": {"electrons_per_atom": 1.5, "centre_eV": -6.84, "lower_mark_eV": -9.8, "upper_mark_eV": -2.4}, "Sn 5p": {"electrons_per_atom": 2.4, "centre_eV": -2.94, "lower_mark_eV": -7.4, "upper_mark_eV": -0.6}}, "states_at_the_fermi_level_per_eV_per_atom": 0.42, "mean_states_per_eV_per_atom_in_ranges_from_the_fermi_level": {"−1.5 to 0 eV": 0.47, "−0.3 to 0 eV": 0.42, "0 to 0.3 eV": 0.41, "0 to 1.5 eV": 0.49}, "shares_at_the_fermi_level_percent": {"Sn 5p": 50, "In 5p": 27, "In 5s": 13, "Sn 5s": 8, "the rest": 2}, "states_at_the_fermi_level_per_eV_per_atom_of_its_element": {"In 5s": 0.12, "In 5p": 0.25, "Sn 5s": 0.064, "Sn 5p": 0.38}}, "ground_state": {"method": "r²SCAN", "program": "our DFT code", "energy_above_hull_meV_per_atom": 91, "magnetic_order": "none"}, "notes_on_the_results": {"notes": ["Within 1.5 eV of the Fermi level the density of states, per eV and atom and averaged over about 0.1 eV, is highest (0.56) at +1.00 eV. Within 1.5 eV of the Fermi level it is lowest (0.40) at +0.25 eV."]}, "run_times": {"this_property": ["Our DFT code, r²SCAN single point with density of states (11 atoms, 245 k-points, 1,152-point k-mesh for the density of states): 54 s on 16 vCPUs (AMD EPYC)."]}}